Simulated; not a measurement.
{"formula": "Ag", "space_group": "Fm-3m", "property": "relaxed structure and ground state", "method": {"name": "PBE0", "program": "dft", "in_general": "The crystal is relaxed with density functional theory in a plane-wave PAW code, using PBE0, a hybrid functional with a quarter of exact exchange, with spin. DFT starts from a learned potential's guess (PET-MAD or PET-OMat) where that lies near the starting structure, and from the starting structure too where the guess goes far. A few collinear magnetic orders are tried wherever a moment survives, and the relaxation keeps the starting symmetry unless such an order lowers it. All this is at 0 K, for perfectly ordered crystals, without zero-point energy, spin–orbit coupling, a Hubbard U or long-range dispersion forces. Here r²SCAN relaxes each crystal first and searches its magnetic orders. PBE0 then relaxes it again on a coarser k-mesh, and its energy is corrected to the usual mesh by the change that r²SCAN shows between the two. In HSE06, where we tested it, that leaves an error of about 2 meV per atom in an insulator, and up to 20 in a metal. Where both functionals give a crystal no moments and a gap of over 0.15 eV, and r²SCAN shows that the coarser mesh displaces its structure, that is corrected in the same way."}, "notes": ["PBE0 began from r²SCAN's result, and ran on a coarser k-mesh. Its energy is corrected to the usual mesh by the change that r²SCAN shows between the two, which in a metal leaves it uncertain by 5 to 20 meV per atom."], "values": {"volume_Å3_per_atom": 17.68, "density_g_per_cm3": 10.13, "formation_energy_eV_per_atom": 0.0, "band_gap_eV": 0.0, "magnetic_order": "none"}, "structure": {"cell": {"a": 4.135}, "sites": [["Ag", "4a", 0, 0, 0]], "relaxed_in": "PBE0", "starting_structure": "a measured one from the Crystallography Open Database", "before_relaxation": {"space_group": "Fm-3m", "cell": {"a": 4.086}, "sites": [["Ag", "4a", 0, 0, 0]]}}, "measured": ["Measured at 293 K: a = 4.086 Å (Suh et al., Journal of Materials Science, 1988; COD 9013045). The relaxed volume is 3.6% larger."], "notes_on_the_results": {"notes": ["Relaxed Ag: space group Fm-3m, 1 atom in the primitive cell, 17.68 Å³ per atom, 10.13 g/cm³", "Neighbours: Ag has 12 Ag at 2.92 Å [cuboctahedron].", "Formation energy: 0.000 eV per atom, from fcc Ag (space group Fm-3m).", "Magnetism: no moments. No lower state with moments came from a search in r²SCAN.", "r²SCAN had relaxed the crystal to 17.30 Å³ per atom.", "Band gap (PBE0): none, so it is a metal."]}, "run_times": {"this_calculation": ["r²SCAN single point, 5 runs (1 atom): from 1 s (8×8×8 k-mesh, spin-polarised) to 3 s (15×15×15 k-mesh, spin-polarised, light settings) on 4 vCPUs, summing to 8 s.", "r²SCAN relaxation, 2 runs (1 atom, 4 steps): 6 s (17×17×17 k-mesh) and 6 s (23×23×23 k-mesh) on 4 vCPUs (Intel Xeon).", "PBE0 relaxation (1 atom, 14×14×14 k-mesh, 4 steps): 46 s on 16 vCPUs (AMD EPYC).", "Together these used 14 vCPU-minutes."]}}